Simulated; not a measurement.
{"formula": "LuAu2", "space_group": "I4/mmm", "property": "formation and cohesive energy", "units": {"formation energy": "eV per atom", "cohesive energy": "eV per atom"}, "notes": ["These energies are for 0 K, without zero-point motion, and without spin–orbit coupling unless their method names it.", "The starting structure is a calculated one from the Materials Project, with 3 atoms in the primitive cell.", "A method without structure_from relaxed the crystal itself. Its time sums all of its runs on this crystal, with any search of magnetic orders. A method with structure_from starts from that ground state, whose runs its time leaves out, and so does one with relaxed_again_from, which then relaxes the crystal by its own method. Runs on elements and free atoms, which many crystals share, are mostly left out too. Machines differ, so like runs' times can differ severalfold. K-points are counted before symmetry."], "calculated": {"learned potentials": [{"method": "MACE-MPA-0 (a learned potential that was trained on PBE), at its own relaxed structure and not DFT's", "program": "UPET 0.3.1; MACE 0.3.16; ASE 3.30", "values": {"formation energy": -0.892}, "vCPU_hours": 0.26, "longest_run": "The learned potentials MACE-MPA-0, PET-MAD, PET-OMat and PET-OMATPES, relaxation in each (8 atoms): 37 s on 4 vCPUs (AMD EPYC)", "time_is_shared_with": ["PET-MAD", "PET-OMATPES", "PET-OMat"]}, {"method": "PET-MAD (a learned potential that was trained on r²SCAN), at its own relaxed structure and not DFT's", "program": "UPET 0.3.1; MACE 0.3.16; ASE 3.30", "values": {"formation energy": -0.894}, "vCPU_hours": 0.26, "longest_run": "The learned potentials MACE-MPA-0, PET-MAD, PET-OMat and PET-OMATPES, relaxation in each (8 atoms): 37 s on 4 vCPUs (AMD EPYC)", "time_is_shared_with": ["PET-OMATPES", "PET-OMat", "MACE-MPA-0"]}, {"method": "PET-OMat (a learned potential that was trained on PBE), at its own relaxed structure and not DFT's", "program": "UPET 0.3.1; MACE 0.3.16; ASE 3.30", "values": {"formation energy": -0.911}, "vCPU_hours": 0.26, "longest_run": "The learned potentials MACE-MPA-0, PET-MAD, PET-OMat and PET-OMATPES, relaxation in each (8 atoms): 37 s on 4 vCPUs (AMD EPYC)", "time_is_shared_with": ["PET-MAD", "PET-OMATPES", "MACE-MPA-0"]}, {"method": "PET-OMATPES (a learned potential that was trained on r²SCAN), at its own relaxed structure and not DFT's", "program": "UPET 0.3.1; MACE 0.3.16; ASE 3.30", "values": {"formation energy": -0.962}, "vCPU_hours": 0.26, "longest_run": "The learned potentials MACE-MPA-0, PET-MAD, PET-OMat and PET-OMATPES, relaxation in each (8 atoms): 37 s on 4 vCPUs (AMD EPYC)", "time_is_shared_with": ["PET-MAD", "PET-OMat", "MACE-MPA-0"]}], "the local density approximation": [{"method": "LDA", "program": "our DFT code", "notes": ["Its PAW files were made for PBE, and in tests two programs' LDA formation energies typically differed by 0.01 eV per atom, and by 0.02 in oxides."], "values": {"formation energy": -0.903}, "vCPU_hours": 0.074, "longest_run": "Our DFT code, LDA relaxation (3 atoms, 4,000 k-points, 5 steps): 26 s on 4 vCPUs (Intel Xeon)"}], "GGAs": [{"method": "AM05", "program": "VASP 6.6.1", "values": {"formation energy": -0.842}}, {"method": "BLYP", "program": "our DFT code", "values": {"formation energy": -0.928}, "vCPU_hours": 0.053, "longest_run": "Our DFT code, BLYP relaxation (3 atoms, 3,888 k-points, 5 steps): 14 s on 4 vCPUs (AMD EPYC)"}, {"method": "PBE", "program": "VASP 6.6.1", "values": {"formation energy": -0.853}}, {"method": "PBE", "program": "our DFT code", "values": {"formation energy": -0.859}, "vCPU_hours": 0.072, "longest_run": "Our DFT code, PBE relaxation (3 atoms, 3,888 k-points, 5 steps): 27 s on 4 vCPUs (Intel Xeon)"}, {"method": "PBEsol", "program": "our DFT code", "values": {"formation energy": -0.872}, "vCPU_hours": 0.072, "longest_run": "Our DFT code, PBEsol relaxation (3 atoms, 3,888 k-points, 5 steps): 24 s on 4 vCPUs (Intel Xeon)"}, {"method": "PBEsol", "program": "VASP 6.6.1", "values": {"formation energy": -0.865}}, {"method": "revPBE", "program": "our DFT code", "values": {"formation energy": -0.846}, "vCPU_hours": 0.074, "longest_run": "Our DFT code, revPBE relaxation (3 atoms, 3,888 k-points, 4 steps): 25 s on 4 vCPUs (Intel Xeon)"}, {"method": "RPBE", "program": "our DFT code", "values": {"formation energy": -0.841}, "vCPU_hours": 0.068, "longest_run": "Our DFT code, RPBE relaxation (3 atoms, 3,888 k-points, 4 steps): 23 s on 4 vCPUs (Intel Xeon)"}], "GGAs with dispersion forces": [{"method": "BEEF-vdW", "program": "VASP 6.6.1", "values": {"formation energy": -0.811}}, {"method": "optB86b-vdW", "program": "VASP 6.6.1", "values": {"formation energy": -0.887}}, {"method": "optB88-vdW", "program": "VASP 6.6.1", "values": {"formation energy": -0.913}}, {"method": "PBE+D3", "program": "our DFT code", "values": {"formation energy": -0.863}, "vCPU_hours": 0.063, "longest_run": "Our DFT code, PBE+D3 relaxation (3 atoms, 3,888 k-points, 4 steps): 21 s on 4 vCPUs (Intel Xeon)"}, {"method": "rev-vdW-DF2", "program": "VASP 6.6.1", "values": {"formation energy": -0.884}}, {"method": "revPBE+D3", "program": "our DFT code", "values": {"formation energy": -0.846}, "vCPU_hours": 0.07, "longest_run": "Our DFT code, revPBE+D3 relaxation (3 atoms, 3,888 k-points, 4 steps): 21 s on 4 vCPUs (Intel Xeon)"}, {"method": "rVV10", "program": "VASP 6.6.1", "values": {"formation energy": -0.862}}, {"method": "vdW-DF-cx", "program": "VASP 6.6.1", "values": {"formation energy": -0.882}}, {"method": "vdW-DF2", "program": "VASP 6.6.1", "values": {"formation energy": -0.893}}, {"method": "vdW-DF3-opt2", "program": "VASP 6.6.1", "values": {"formation energy": -0.885}}, {"method": "BEEF-vdW, with its ensemble's spread", "program": "VASP 6.6.1", "relaxed_again_from": "r²SCAN", "uncertainty_of_the_calculation": {"formation energy": 0.13}, "values": {"formation energy": -0.811}}], "meta-GGAs": [{"method": "LAK", "program": "VASP 6.6.1", "notes": ["Its formation energy is from hcp Lu (space group P6_3/mmc, ferromagnetic in LAK, unlike the real metal) and fcc Au (space group Fm-3m)."], "values": {"formation energy": -0.833}}, {"method": "MS2", "program": "VASP 6.6.1", "values": {"formation energy": -0.848}}, {"method": "OFR2", "program": "VASP 6.6.1", "notes": ["In our tests this functional took one or more elements, which it isn't run on, to energies that seem too low by over 0.1 eV per atom. A compound could do the same."], "values": {"formation energy": -0.885}}, {"method": "r²SCAN", "program": "our DFT code", "notes": ["Its formation energy is from hcp Lu (space group P6_3/mmc, ferromagnetic in r²SCAN, unlike the real metal; the moments lower it by about 25 meV per atom) and fcc Au (space group Fm-3m)."], "values": {"formation energy": -0.918, "cohesive energy": 4.64}, "vCPU_hours": 0.11, "longest_run": "Our DFT code, r²SCAN single point with density of states (3 atoms, 3,087 k-points): 14 s on 4 vCPUs (AMD EPYC)"}, {"method": "r²SCAN", "program": "VASP 6.6.1", "notes": ["Its formation energy is from hcp Lu (space group P6_3/mmc, ferromagnetic in r²SCAN, unlike the real metal; the moments lower it by about 25 meV per atom) and fcc Au (space group Fm-3m)."], "values": {"formation energy": -0.91, "cohesive energy": 4.61}}, {"method": "r²SCAN", "program": "ABINIT 10.8.3", "values": {"formation energy": -0.902}}, {"method": "r²SCAN+D3", "program": "our DFT code", "notes": ["Its formation energy is from hcp Lu (space group P6_3/mmc, ferromagnetic in r²SCAN+D3, unlike the real metal; the moments lower it by about 25 meV per atom) and fcc Au (space group Fm-3m)."], "values": {"formation energy": -0.923}, "vCPU_hours": 0.093, "longest_run": "Our DFT code, r²SCAN+D3 single point with band energies (3 atoms, 864 k-points, bands at 336 k-points): 11 s on 4 vCPUs (Intel Xeon)"}, {"method": "r²SCAN+D4", "program": "our DFT code", "notes": ["Its formation energy is from hcp Lu (space group P6_3/mmc, ferromagnetic in r²SCAN+D4, unlike the real metal; the moments lower it by about 25 meV per atom) and fcc Au (space group Fm-3m)."], "values": {"formation energy": -0.916}, "vCPU_hours": 0.08, "longest_run": "Our DFT code, r²SCAN+D4 single point with band energies (3 atoms, 864 k-points, bands at 336 k-points): 12 s on 4 vCPUs (Intel Xeon)"}, {"method": "r²SCAN+rVV10", "program": "our DFT code", "notes": ["Its formation energy is from hcp Lu (space group P6_3/mmc, ferromagnetic in r²SCAN+rVV10, unlike the real metal; the moments lower it by about 25 meV per atom) and fcc Au (space group Fm-3m)."], "values": {"formation energy": -0.919, "cohesive energy": 4.99}, "vCPU_hours": 0.1, "longest_run": "Our DFT code, r²SCAN+rVV10 single point with density of states (3 atoms, 3,087 k-points): 14 s on 4 vCPUs (Intel Xeon)"}, {"method": "SCAN", "program": "VASP 6.6.1", "notes": ["Its formation energy is from hcp Lu (space group P6_3/mmc, ferromagnetic in SCAN, unlike the real metal) and fcc Au (space group Fm-3m)."], "values": {"formation energy": -1.051}}, {"method": "r²SCAN+rVV10, corrected for spin–orbit coupling", "program": "our DFT code", "structure_from": "r²SCAN+rVV10", "spin_orbit_shift_from": {"formation energy": "r²SCAN+rVV10+SOC in our DFT code", "cohesive energy": "r²SCAN+rVV10+SOC in our DFT code"}, "notes": ["Its formation energy is from hcp Lu (space group P6_3/mmc, ferromagnetic in r²SCAN+rVV10, unlike the real metal; the moments lower it by about 25 meV per atom) and fcc Au (space group Fm-3m)."], "values": {"formation energy": -0.933}, "vCPU_hours": 0.044, "longest_run": "Our DFT code, r²SCAN+rVV10+SOC single point with density of states (3 atoms, 3,087 k-points): 10 s on 16 vCPUs (AMD EPYC)"}, {"method": "r²SCAN, corrected for spin–orbit coupling", "program": "our DFT code", "structure_from": "r²SCAN", "spin_orbit_shift_from": {"formation energy": "r²SCAN+SOC in our DFT code", "cohesive energy": "r²SCAN+SOC in our DFT code"}, "notes": ["Its formation energy is from hcp Lu (space group P6_3/mmc, ferromagnetic in r²SCAN, unlike the real metal; the moments lower it by about 25 meV per atom) and fcc Au (space group Fm-3m)."], "values": {"formation energy": -0.933}, "vCPU_hours": 0.067, "longest_run": "Our DFT code, r²SCAN+SOC single point with density of states (3 atoms, 3,087 k-points): 15 s on 16 vCPUs (AMD EPYC)"}], "hybrid functionals": [{"method": "B3LYP", "program": "our DFT code", "notes": ["Its formation energy is from hcp Lu (space group P6_3/mmc, ferromagnetic in the lowest state that our search found in B3LYP, unlike the real metal) and fcc Au (space group Fm-3m)."], "values": {"formation energy": -0.948}, "vCPU_hours": 1.1, "longest_run": "Our DFT code, B3LYP relaxation (3 atoms, 432 k-points, 6 steps): 3.7 min on 16 vCPUs (Intel Xeon)"}, {"method": "HSE06", "program": "our DFT code", "notes": ["Its formation energy is from hcp Lu (space group P6_3/mmc, ferromagnetic in the lowest state that our search found in HSE06, unlike the real metal; the moments lower it by about 45 meV per atom) and fcc Au (space group Fm-3m)."], "values": {"formation energy": -0.873}, "vCPU_hours": 0.57, "longest_run": "Our DFT code, HSE06 relaxation (3 atoms, 432 k-points, 4 steps): 99 s on 16 vCPUs (AMD EPYC)"}, {"method": "HSE06", "program": "VASP 6.6.1", "notes": ["Its formation energy is from hcp Lu (space group P6_3/mmc, ferromagnetic in the lowest state that our search found in HSE06, unlike the real metal; the moments lower it by about 45 meV per atom) and fcc Au (space group Fm-3m)."], "values": {"formation energy": -0.862}}, {"method": "HSE06+D3", "program": "our DFT code", "notes": ["Its formation energy is from hcp Lu (space group P6_3/mmc, ferromagnetic in the lowest state that our search found in HSE06+D3, unlike the real metal; the moments lower it by about 45 meV per atom) and fcc Au (space group Fm-3m)."], "values": {"formation energy": -0.9}, "vCPU_hours": 0.69, "longest_run": "Our DFT code, HSE06+D3 relaxation (3 atoms, 432 k-points, 5 steps): 2.2 min on 16 vCPUs (AMD EPYC)"}, {"method": "HSEsol", "program": "our DFT code", "notes": ["Its formation energy is from hcp Lu (space group P6_3/mmc, ferromagnetic in the lowest state that our search found in HSEsol, unlike the real metal) and fcc Au (space group Fm-3m)."], "values": {"formation energy": -0.894}, "vCPU_hours": 0.87, "longest_run": "Our DFT code, HSEsol relaxation (3 atoms, 432 k-points, 5 steps): 2.9 min on 16 vCPUs (Intel Xeon)"}, {"method": "PBE0", "program": "our DFT code", "notes": ["Its formation energy is from hcp Lu (space group P6_3/mmc, ferromagnetic in the lowest state that our search found in PBE0, unlike the real metal) and fcc Au (space group Fm-3m)."], "values": {"formation energy": -0.873}, "vCPU_hours": 0.89, "longest_run": "Our DFT code, PBE0 relaxation (3 atoms, 432 k-points, 5 steps): 3.0 min on 16 vCPUs (Intel Xeon)"}, {"method": "r²SCAN0", "program": "our DFT code", "notes": ["Its formation energy is from hcp Lu (space group P6_3/mmc, ferromagnetic in the lowest state that our search found in r²SCAN0, unlike the real metal) and fcc Au (space group Fm-3m)."], "values": {"formation energy": -0.925}, "vCPU_hours": 0.48, "longest_run": "Our DFT code, r²SCAN0 relaxation (3 atoms, 432 k-points, 4 steps): 86 s on 16 vCPUs (AMD EPYC)"}, {"method": "r²SCANh", "program": "our DFT code", "values": {"formation energy": -0.922}, "vCPU_hours": 0.54, "longest_run": "Our DFT code, r²SCANh relaxation (3 atoms, 432 k-points, 4 steps): 98 s on 16 vCPUs (AMD EPYC)", "notes_on_the_results": {"notes": ["Its formation energy is from hcp Lu (space group P6_3/mmc, ferromagnetic in the lowest state that our search found in r²SCANh, unlike the real metal) and fcc Au (space group Fm-3m)."]}}, {"method": "HSE06, corrected for spin–orbit coupling", "program": "our DFT code", "structure_from": "HSE06", "spin_orbit_shift_from": {"formation energy": "r²SCAN+SOC in our DFT code"}, "notes": ["Its formation energy is from hcp Lu (space group P6_3/mmc, ferromagnetic in the lowest state that our search found in HSE06, unlike the real metal; the moments lower it by about 45 meV per atom) and fcc Au (space group Fm-3m)."], "values": {"formation energy": -0.885}, "vCPU_hours": 0.076, "longest_run": "Our DFT code, r²SCAN+SOC single point with density of states (3 atoms, 3,087 k-points): 17 s on 16 vCPUs (Intel Xeon)"}], "the RPA": [{"method": "RPA", "program": "VASP 6.6.1", "structure_from": "r²SCAN", "uncertainty_of_the_calculation": {"formation energy": 0.14, "cohesive energy": 0.18}, "notes": ["The RPA's orbitals, r²SCAN's and not PBEsol's, were chosen here partly because they matched measured energies and volumes slightly better, in tests that may have included this crystal."], "values": {"formation energy": -0.83, "cohesive energy": 4.37}}]}, "without_a_value": [{"methods": ["revTPSS in VASP"], "why": "Our set-up doesn't run it."}, {"methods": ["r²SCAN-L in VASP"], "why": "Our set-up doesn't run it."}, {"methods": ["AFQMC on cohesion, on r²SCAN in our DFT code"], "why": "Our set-up doesn't run it: This set-up of AFQMC has no energy for a free atom of Lu."}, {"methods": ["diffusion Monte Carlo on cohesion, on r²SCAN in our DFT code"], "why": "Our set-up doesn't run it: This tool has no energy for a free atom of Lu."}]}